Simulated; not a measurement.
{"formula": "Li2O2", "space_group": "P-6m2", "property": "Seebeck coefficient against doping and temperature", "of": {"carriers": "electrons"}, "method": {"name": "Boltzmann equation at a constant relaxation time, on HSE06's bands with spin–orbit coupling, as our own script fitted them to its levels and r²SCAN's", "program": "The DFT code and BoltzTraP2 26.3.1", "known_error": "In our only tests with gaps over 1 eV in r²SCAN, on three oxides and TiCoSb, whose gaps reach 2.2 eV, it fell short of all 14 measured coefficients, typically by a third."}, "notes": ["BoltzTraP2 interpolated the bands from 302 k-points that symmetry leaves distinct, and misses further points near the edges by about 1 meV.", "Each mass is that of one parabolic band with as many electrons and the same conductivity or Seebeck coefficient.", "While one sign of carrier conducts, the coefficient depends on how the relaxation time changes with energy, and not on its length. The second set of values has scattering in proportion to the density of states, which in doped crystals missed measurements by more, nearly always falling short, and sometimes had the wrong sign.", "Doping only moves the Fermi level in the static crystal's bands, which is crude at 10²¹ per cm³. Phonon drag and polarons are left out, and whether the crystal can be so doped or so heated isn't calculated.", "The remaining notes are on the crystal's structure and ground state.", "The gap in r²SCAN is typically 20 to 30% too narrow, by our tests."], "caution": "Some of these results are doubtful; see the notes after them.", "structure": {"cell": {"a": 3.096, "c": 3.94}, "sites": [["Li", "1a", 0, 0, 0], ["Li", "1d", "1/3", "2/3", 0.5], ["O", "2i", "2/3", "1/3", 0.1934]], "relaxed_in": "r²SCAN", "starting_structure": "a calculated one from the Alexandria database"}, "values": {"net_doping_per_cm3": [1e+18, 1e+19, 1e+20, 1e+21], "seebeck_coefficient_microvolt_per_K": {"300 K": [-546, -349, -167, -54], "600 K": [-646, -448, -256, -105], "900 K": [-710, -512, -318, -151]}, "seebeck_coefficient_with_scattering_by_density_of_states_microvolt_per_K": {"300 K": [-490, -294, -121, -27], "600 K": [-584, -387, -197, -56], "900 K": [-640, -442, -248, -86]}, "seebeck_coefficient_by_axis_microvolt_per_K": {"a": {"300 K": [-537, -341, -158, -44], "600 K": [-629, -431, -239, -83], "900 K": [-682, -484, -288, -114]}, "c": {"300 K": [-547, -350, -168, -55], "600 K": [-648, -450, -258, -107], "900 K": [-713, -515, -321, -154]}}, "conductivity_over_relaxation_time_1e18_per_ohm_m_s": {"300 K": [0.043, 0.43, 4.3, 41], "600 K": [0.042, 0.42, 4.2, 40], "900 K": [0.041, 0.41, 4.1, 40]}, "conductivity_over_relaxation_time_by_axis_1e18_per_ohm_m_s": {"a": {"300 K": [0.0074, 0.074, 0.71, 5.4], "600 K": [0.0066, 0.065, 0.64, 5.1], "900 K": [0.0058, 0.057, 0.56, 4.6]}, "c": {"300 K": [0.12, 1.2, 11, 110], "600 K": [0.11, 1.1, 11, 110], "900 K": [0.11, 1.1, 11, 110]}}, "fermi_level_above_the_conduction_band_bottom_eV": {"300 K": [-0.1, -0.04, 0.04, 0.22], "600 K": [-0.25, -0.13, 0.0, 0.21], "900 K": [-0.43, -0.25, -0.07, 0.18]}, "conductivity_mass_in_electron_masses": {"300 K": [0.65, 0.65, 0.66, 0.69], "600 K": [0.67, 0.67, 0.67, 0.7], "900 K": [0.69, 0.69, 0.69, 0.71]}, "seebeck_mass_in_electron_masses": {"300 K": [1.5, 1.5, 1.5, 1.8], "600 K": [1.6, 1.6, 1.7, 1.9], "900 K": [1.8, 1.8, 1.8, 2.1]}, "highest_power_factor_over_relaxation_time_1e10_W_per_m_K2_s": {"300 K": 13, "600 K": 44, "900 K": 90}, "doping_at_that_power_factor_per_cm3": {"300 K": 2e+20, "600 K": 1e+21, "900 K": 1e+21}, "seebeck_coefficient_at_that_power_factor_microvolt_per_K": {"300 K": -113, "600 K": -105, "900 K": -151}, "gap_of_these_bands_eV": 3.9}, "ground_state": {"method": "r²SCAN", "program": "dft", "energy_above_hull_meV_per_atom": 31, "magnetic_order": "none"}, "notes_on_the_results": {"notes": ["The bands are r²SCAN's, corrected by a fit to HSE06's own levels at 69 k-points. Near the edges the fit misses a point that is left out of it by about 1 meV, on average.", "The bands have a gap of 3.90 eV, against a gap of 2.34 eV in r²SCAN with spin–orbit coupling.", "Within 0.3 eV of their bottom, the conduction bands have minima at A (one valley). Valleys with a barrier of under 15 meV between them count as one.", "The values without an axis are for grains of all orientations side by side. It can conduct under 5% as well in the plane of a and b as it does at best, so the coefficient there is of little use.", "The highest power factor is sought among the dopings of 10¹⁷ to 10²¹ per cm³ that give the coefficient the carriers' own sign, and leave the Fermi level within 0.5 eV of the gap. At 600 and 900 K it is still rising at one of those limits.", "The remaining notes are on the crystal's structure and ground state.", "The crystal lies 31 meV per atom above another structure of this formula, one from the Materials Project in space group P6_3/mmc."]}, "run_times": {"this_property": ["r²SCAN+SOC single point with band energies, 4 runs (4 atoms, 384 k-points): from 7 s (bands at 21 k-points) to 13 s (bands at 158 k-points) on 4 vCPUs (Intel Xeon), summing to 41 s.", "Gaussian-process model of a hybrid's correction to the bands, 3 runs: 1 s each on 4 vCPUs (Intel Xeon), summing to 3 s.", "HSE06+SOC single point with band energies, 2 runs (4 atoms, 180 k-points, light settings): 18 s (bands at 20 k-points) and 41 s (bands at 28 k-points) on 16 vCPUs (Intel Xeon).", "BoltzTraP2, band interpolation and Boltzmann transport (4 atoms, 6 bands, 302 irreducible k-points): 15 s on 4 vCPUs (Intel Xeon).", "BoltzTraP2, band interpolation and search for valleys (4 atoms, 6 bands, 302 irreducible k-points): 10 s on 4 vCPUs (Intel Xeon).", "Together these used 20 vCPU-minutes."]}}